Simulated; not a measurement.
{"formula": "Sr4Al6O12Se", "space_group": "I-43m", "property": "large polarons", "method": {"name": "r²SCAN, by Fröhlich's model and Feynman's solution of it, from the band masses, the Born charges and the vibrations at Γ", "program": "dft", "known_error": "In our tests on six simple semiconductors and halides, the electrons' coupling lay within 20% of the value that follows from measurements in five (listed by Devreese, arXiv:cond-mat/0004497) and was half of it in CuCl (whose measured phonon we took from memory), and holes, edges of d or f bands and compounds of Pb, Bi or Po weren't tested."}, "notes": ["Spin–orbit coupling is left out. Where an edge is made of the levels of Se, other than s levels, it can change that carrier's mass severalfold, and the other values change with the mass.", "Masses are in electron masses, at the polar phonons' energy from each band edge, and α is the Fröhlich coupling. The model leaves out short-range forces, which can trap a carrier whatever its α.", "The remaining notes are on the crystal's structure and ground state.", "The gap in r²SCAN is typically 20 to 30% too narrow, by our tests."], "structure": {"cell": {"a": 9.319}, "sites": [["Sr", "8c", 0.1921, 0.1921, 0.1921], ["Al", "12d", 0.25, 0.5, 0], ["O", "24g", 0.1537, 0.1537, 0.453], ["Se", "2a", 0, 0, 0]], "relaxed_in": "r²SCAN", "starting_structure": "a calculated one from the Materials Project"}, "values": {"electron_frohlich_coupling": 3.51, "electron_polaron_binding_meV": 131, "electron_polaron_mass_m_e": 0.89, "hole_frohlich_coupling": null, "hole_polaron_binding_meV": null, "hole_polaron_mass_m_e": null, "mean_longitudinal_polar_phonon_meV": 36}, "ground_state": {"method": "r²SCAN", "program": "dft", "energy_above_hull_meV_per_atom": 2, "magnetic_order": "none"}, "notes_on_the_results": {"notes": ["ε∞ is 2.76 and ε₀ is 9.06, and 1/ε∞ − 1/ε₀, as a mean over directions, is 0.252. The longitudinal polar modes that screen most lie between 11 and 115 meV. One mean stands for them only roughly.", "Electrons, at Γ: the conductivity mass is 0.41, and α uses ⟨√m⟩² = 0.41. Summed over the polar modes, α is 3.51, and with a mean phonon of 36 meV the length √(ħ/2mω) is 16.1 Å. The polaron is bound by 131 meV, and its mass is 0.89.", "Holes, at N: their bands are flat in some direction, so they have no mass, and the model doesn't apply."]}, "run_times": {"this_property": ["r²SCAN DFPT Γ-point phonons, permittivity and Born charges with their ground state (23 atoms, 3×3×3 k-mesh, further k-points of its own for the field's response): 6 s on one H100 GPU.", "r²SCAN single point with band energies, 2 runs (23 atoms, 3×3×3 k-mesh, bands at 49 k-points): 11 to 18 s each on 16 vCPUs.", "Together these used 7.7 vCPU-minutes and 6 s of an H100."]}}